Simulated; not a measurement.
{"formula": "NaTlW2O8", "space_group": "P2/c", "property": "spin–orbit splittings at the band edges", "method": {"name": "r²SCAN with spin–orbit coupling", "program": "dft", "known_error": "In our tests on 11 semiconductors with no atom heavier than tellurium, r²SCAN's split-off energies were typically 5% under the measured ones (in Carrier and Wei, arXiv:cond-mat/0403409), while its gaps are usually too narrow, and its spin splittings have had only one test against measurement (Sakano et al., arXiv:1205.3005)."}, "notes": ["The bands, and so the gap, were made self-consistent with spin–orbit coupling, with no atom moved.", "The crystal has an inversion, which with time reversal keeps every level twofold, so no band's spins are split.", "Coordinates of k are in the reciprocal axes of the conventional cell.", "The remaining notes are on the crystal's structure and ground state.", "The gap in r²SCAN is typically 20 to 30% too narrow, by our tests."], "structure": {"cell": {"a": 10.223, "b": 5.893, "c": 5.072, "beta": 91.35}, "sites": [["Na", "2e", 0, 0.1794, 0.25], ["Tl", "2f", 0.5, 0.2055, 0.25], ["W", "4g", 0.2494, 0.3212, 0.7603], ["O", "4g", 0.1367, 0.134, 0.6229], ["O", "4g", 0.1631, 0.4047, 0.0652], ["O", "4g", 0.3617, 0.4048, 0.4661], ["O", "4g", 0.3754, 0.124, 0.8917]], "relaxed_in": "r²SCAN", "starting_structure": "a guess, made by putting other elements into another crystal's structure, and relaxing or resizing it with learned potentials"}, "values": {"r²SCAN_gap_without_the_coupling_eV": 2.91, "r²SCAN_gap_with_the_coupling_eV": 2.91, "valence_top_at": "near k = (0.21, 0, −0.27)", "conduction_bottom_at": "near k = (0.5, 0, −0.4)", "valence_spin_splitting_meV": 0, "valence_spin_splitting_coefficient_α_eV_Å": 0, "conduction_spin_splitting_meV": 0, "conduction_spin_splitting_coefficient_α_eV_Å": 0}, "ground_state": {"method": "r²SCAN", "program": "dft", "energy_above_hull_meV_per_atom": 0, "magnetic_order": "none"}, "notes_on_the_results": {"notes": ["Without the coupling, neither edge is a threefold level that lies clear of the other bands, so no split-off energy is given."]}, "run_times": {"this_property": ["r²SCAN+SOC single point with band energies (24 atoms, 36 k-points, with a search for the band edges over many further k-points): 20 s on 16 vCPUs (Intel Xeon)."]}}